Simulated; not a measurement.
{"material": "amorphous Ga₀.₆Ti₀.₄O₁.₇ on monolayer WSe₂", "family": "amorphous insulators on monolayer channels", "design": {"channel": "WSe2", "host": "Ga", "guest": "Ti", "share": 0.4, "nitrogen": 0}, "what": "one periodic stack of amorphous Ga₀.₆Ti₀.₄O₁.₇ and monolayer WSe₂, with two interfaces", "formula": "Ga30Ti20W12H8O89Se24", "method": "A stack is periodic, with one perfect trigonal prismatic sheet of 12 formula units between the two faces of a film of the insulator. The film was melted and quenched alone by the learned potential PET-MAD, with every mass set to 25 u, and four hydrogens on each face, which extra anions balance (two H₂O in an oxide). Restraints kept it within 21 Å, the anions apart, and each hydrogen on an anion near its face. That potential, with D3's dispersion, laid the sheet on the film and set the stack's height. Then r²SCAN+rVV10 relaxed its atoms for up to about eight steps at Γ, and r²SCAN at one other k-point lined up the sheet and the film's middle by the potentials at their atoms. The insulator's edges are medians over 6 cells of the glass alone, which PET-MAD quenched and r²SCAN relaxed. They are from PBE0 with 1/ε∞ of exact exchange, in one snapshot of PET-MAD's zero-point and 300 K vibrations. The sheet is cut from the 2H crystal, as r²SCAN+rVV10 relaxes that. Its edges are the free sheet's in HSE06, each moved as spin–orbit coupling moves r²SCAN's. The code is our DFT code, but for the crystal, the spin–orbit shifts and the glass's ε∞, which are VASP's.", "check_against_measurements": {"summary": "This method failed its check, against 20 barriers for holes by photoemission on MoS₂ and WS₂ of one or more layers. A change of insulator was 1.31 eV off (root mean square), where 0.5 was allowed and predicting no change gives 1.28. The values were 1.0 eV off, and the worst, one each of TiO₂ and ZnO, 2.5 eV. Three changes of channel on silica were 0.95 eV off, against 0.57. Six conduction edges by internal photoemission were from 0.4 eV too low to 1.4 eV too high. These figures are from before hydrogen was tethered to the anions in the melt. The channel's gap, which the barrier for electrons subtracts, is unchecked, as are the density, the permittivity and the bonds.", "properties": {}}, "caveats": ["The barriers rest on the dipoles of the film's faces, which the potential and the assumed amount of hydrogen set, and the standard errors leave that out. The potential feels no long-range field, and nothing keeps a film unpolarised. So a stack's barriers are for the film's middle, between faces whose own can differ by 2 eV. An insulator that is grown on a sheet may meet it quite differently, and its screening of the sheet's gap isn't included.", "A stack has a gap if r²SCAN gives it over 0.3 eV at its one k-point. The others are averaged in, and the mean is unsound if they are the majority.", "By our own rule, a cell is partly crystallised if its cations' strongest Bragg peak is over half a perfect crystal's. Glassy ones have 0.15 to 0.4 of it, and some lie between.", "The hybrid's gaps of these glasses can miss those of real films by about 2 eV either way. Silica's is 9.9 eV against a measured 8.9 (Afanas'ev and Stesmans, 2000).", "The quick quench leaves defects in some films, such as molecules of water, or silicon with under four anions."], "this_stack": {"electron_barrier_ev": 0.456, "hole_barrier_ev": 3.347, "r2scan_gap_at_one_k_point_ev": 1.548}, "mean_of_all_stacks": {"electron_barrier_ev": 0.249, "hole_barrier_ev": 3.554, "percent_with_a_gap": 100.0}, "partly_crystallised": false, "strongest_bragg_peak_of_the_cations": 0.235, "closest_pair_across_without_hydrogen": {"atoms": "Se–O", "angstrom": 3.02}, "hydrogens_on_no_anion": 0, "oxygens_with_two_or_more_hydrogens": 1, "quench_ps": 15.3, "structure_from_learned_potential": {"lattice_angstrom": [[11.424, 0.0, 0.0], [-5.712, 9.894, 0.0], [0.0, 0.0, 24.198]], "sites_fractional": [["W", 0.1918, 0.6804, 0.0604], ["Se", 0.8564, 0.3466, 0.9921], ["Se", 0.8583, 0.3489, 0.1292], ["W", 0.3574, 0.0131, 0.0617], ["Se", 0.0242, 0.6803, 0.9918], ["Se", 0.0244, 0.6812, 0.1283], ["W", 0.1903, 0.1797, 0.0613], ["Se", 0.8567, 0.8471, 0.9919], ["Se", 0.8573, 0.847, 0.1285], ["W", 0.3587, 0.5145, 0.0605], ["Se", 0.0242, 0.1797, 0.9922], ["Se", 0.0239, 0.1812, 0.1296], ["W", 0.5241, 0.8466, 0.0611], ["Se", 0.1913, 0.5136, 0.9916], ["Se", 0.1916, 0.5131, 0.1283], ["W", 0.5258, 0.348, 0.062], ["Se", 0.1919, 0.014, 0.9926], ["Se", 0.1897, 0.013, 0.1297], ["W", 0.6897, 0.6795, 0.0607], ["Se", 0.3591, 0.3464, 0.9936], ["Se", 0.3571, 0.3473, 0.13], ["W", 0.8569, 0.0141, 0.0608], ["Se", 0.5245, 0.6809, 0.9917], ["Se", 0.5238, 0.68, 0.1299], ["W", 0.6909, 0.1806, 0.0615], ["Se", 0.3584, 0.8478, 0.9922], ["Se", 0.3566, 0.8454, 0.1299], ["W", 0.8566, 0.514, 0.0606], ["Se", 0.5243, 0.1806, 0.9936], ["Se", 0.524, 0.1801, 0.1306], ["W", 0.0241, 0.8474, 0.0603], ["Se", 0.6905, 0.5134, 0.9923], ["Se", 0.6919, 0.5149, 0.1302], ["W", 0.024, 0.347, 0.0604], ["Se", 0.6903, 0.0138, 0.9922], ["Se", 0.6903, 0.0137, 0.1299], ["Ga", 0.1961, 0.6922, 0.4709], ["Ti", 0.4641, 0.6807, 0.7684], ["O", 0.3788, 0.8432, 0.4995], ["O", 0.4484, 0.0966, 0.7494], ["O", 0.5425, 0.8328, 0.6236], ["O", 0.0196, 0.0396, 0.4376], ["Ga", 0.4117, 0.1377, 0.4918], ["O", 0.5128, 0.3152, 0.51], ["O", 0.481, 0.7953, 0.4062], ["O", 0.3618, 0.6066, 0.6856], ["Ga", 0.0319, 0.3051, 0.564], ["O", 0.2383, 0.7993, 0.7317], ["O", 0.4772, 0.1623, 0.8634], ["O", 0.2981, 0.9974, 0.2588], ["Ti", 0.4447, 0.4188, 0.5508], ["O", 0.2672, 0.3075, 0.3968], ["Ti", 0.1522, 0.586, 0.7414], ["Ti", 0.9294, 0.6572, 0.4976], ["Ga", 0.5982, 0.4789, 0.805], ["O", 0.0694, 0.6125, 0.6717], ["O", 0.7981, 0.9072, 0.573], ["O", 0.5172, 0.8582, 0.7392], ["Ga", 0.1301, 0.1491, 0.3639], ["Ti", 0.1789, 0.1504, 0.6324], ["Ti", 0.7813, 0.7079, 0.7417], ["O", 0.4554, 0.9952, 0.6448], ["O", 0.2872, 0.0794, 0.6685], ["Ga", 0.9068, 0.6583, 0.2952], ["O", 0.8013, 0.8426, 0.3671], ["Ga", 0.4492, 0.7165, 0.3349], ["O", 0.5093, 0.7038, 0.5353], ["O", 0.1706, 0.2548, 0.2949], ["O", 0.9524, 0.1093, 0.3484], ["O", 0.0532, 0.3322, 0.4206], ["O", 0.0916, 0.489, 0.5672], ["O", 0.5583, 0.3193, 0.4001], ["Ga", 0.7024, 0.9893, 0.7491], ["O", 0.77, 0.2829, 0.4189], ["O", 0.6192, 0.5526, 0.5766], ["Ga", 0.9561, 0.4115, 0.4103], ["O", 0.6741, 0.2957, 0.3109], ["O", 0.7664, 0.0616, 0.678], ["O", 0.8972, 0.2631, 0.2493], ["Ti", 0.4724, 0.6559, 0.4573], ["Ga", 0.6928, 0.7354, 0.5388], ["O", 0.7886, 0.8831, 0.7564], ["O", 0.2761, 0.5863, 0.4605], ["O", 0.5638, 0.593, 0.7534], ["O", 0.9893, 0.4704, 0.3358], ["O", 0.9002, 0.1792, 0.5164], ["Ti", 0.4055, 0.2695, 0.8657], ["O", 0.1061, 0.73, 0.5285], ["O", 0.6907, 0.0956, 0.8012], ["O", 0.8838, 0.2757, 0.6145], ["Ti", 0.4428, 0.1484, 0.6218], ["Ga", 0.2163, 0.3979, 0.4535], ["O", 0.5823, 0.7856, 0.2842], ["O", 0.7942, 0.7489, 0.6534], ["Ga", 0.6672, 0.366, 0.4652], ["O", 0.6763, 0.3636, 0.7935], ["Ti", 0.7426, 0.1423, 0.4901], ["O", 0.528, 0.4416, 0.8774], ["O", 0.2946, 0.7312, 0.5967], ["O", 0.6706, 0.7219, 0.461], ["O", 0.4174, 0.3101, 0.7896], ["O", 0.8532, 0.7714, 0.2612], ["O", 0.969, 0.1507, 0.7442], ["Ti", 0.3206, 0.1688, 0.7406], ["O", 0.2365, 0.068, 0.4732], ["Ga", 0.0845, 0.7815, 0.6986], ["Ti", 0.9421, 0.8745, 0.6107], ["Ti", 0.3384, 0.4208, 0.3336], ["Ti", 0.4078, 0.664, 0.612], ["Ti", 0.1545, 0.608, 0.3021], ["O", 0.7764, 0.5475, 0.7015], ["O", 0.2204, 0.2001, 0.8837], ["Ga", 0.7578, 0.8505, 0.294], ["Ga", 0.6015, 0.1872, 0.3764], ["O", 0.9621, 0.7774, 0.4386], ["O", 0.2885, 0.6027, 0.7881], ["Ti", 0.0881, 0.629, 0.5961], ["Ga", 0.777, 0.6929, 0.4106], ["O", 0.3471, 0.2415, 0.5895], ["O", 0.168, 0.0624, 0.7727], ["O", 0.0103, 0.5632, 0.453], ["Ga", 0.9871, 0.1902, 0.28], ["O", 0.1752, 0.0096, 0.3562], ["O", 0.4562, 0.5712, 0.3804], ["O", 0.9746, 0.0165, 0.8394], ["O", 0.4527, 0.0202, 0.3564], ["Ga", 0.1291, 0.9258, 0.4248], ["O", 0.5403, 0.7387, 0.8364], ["Ga", 0.4117, 0.9327, 0.7169], ["Ga", 0.1102, 0.1151, 0.5021], ["O", 0.4016, 0.0488, 0.5566], ["O", 0.471, 0.4086, 0.2994], ["Ga", 0.5884, 0.1751, 0.8037], ["Ga", 0.7134, 0.9803, 0.6112], ["O", 0.6339, 0.0294, 0.5529], ["Ga", 0.7607, 0.5804, 0.6267], ["O", 0.1105, 0.5805, 0.2315], ["Ti", 0.9292, 0.2525, 0.6898], ["O", 0.2789, 0.2817, 0.6957], ["O", 0.8609, 0.0084, 0.249], ["O", 0.0799, 0.0389, 0.5703], ["O", 0.8341, 0.3147, 0.7186], ["O", 0.8705, 0.7466, 0.5456], ["O", 0.2799, 0.5436, 0.3094], ["Ga", 0.4327, 0.9208, 0.4258], ["O", 0.8721, 0.5318, 0.5863], ["Ga", 0.8299, 0.4572, 0.7517], ["O", 0.5317, 0.0989, 0.4544], ["O", 0.7636, 0.5484, 0.4631], ["Ga", 0.8475, 0.3721, 0.2816], ["O", 0.6121, 0.2911, 0.628], ["O", 0.0208, 0.0083, 0.6702], ["O", 0.1684, 0.292, 0.5179], ["Ti", 0.4448, 0.9097, 0.569], ["Ga", 0.7736, 0.34, 0.5927], ["Ga", 0.2506, 0.4177, 0.6713], ["O", 0.412, 0.4725, 0.4842], ["O", 0.3515, 0.4755, 0.6003], ["O", 0.0568, 0.8058, 0.6253], ["O", 0.774, 0.6289, 0.8054], ["Ga", 0.6152, 0.4178, 0.3345], ["O", 0.742, 0.3024, 0.5189], ["O", 0.8643, 0.5218, 0.2463], ["Ti", 0.9857, 0.0057, 0.7504], ["O", 0.0874, 0.7414, 0.3142], ["O", 0.0052, 0.5524, 0.7777], ["O", 0.236, 0.8382, 0.4165], ["O", 0.7665, 0.5881, 0.3482], ["Ti", 0.2722, 0.9128, 0.324], ["O", 0.723, 0.0244, 0.4349], ["O", 0.9719, 0.8137, 0.7415], ["O", 0.0992, 0.2628, 0.6285], ["Ga", 0.8538, 0.0016, 0.4066], ["O", 0.3208, 0.7788, 0.313], ["O", 0.105, 0.415, 0.709], ["H", 0.0157, 0.5637, 0.2261], ["H", 0.8021, 0.0239, 0.2249], ["H", 0.8823, 0.8026, 0.2238], ["H", 0.2825, 0.0728, 0.2551], ["H", 0.1982, 0.2689, 0.8933], ["H", 0.6233, 0.7406, 0.8472], ["H", 0.0654, 0.0796, 0.8547], ["H", 0.9156, 0.0504, 0.85]]}, "structure_after_r2scan": {"lattice_angstrom": [[11.424, 0.0, 0.0], [-5.712, 9.894, 0.0], [0.0, 0.0, 24.198]], "sites_fractional": [["W", 0.2234, 0.6928, 0.0584], ["Se", 0.8897, 0.3596, 0.9898], ["Se", 0.8905, 0.3622, 0.1278], ["W", 0.3903, 0.0261, 0.0592], ["Se", 0.0567, 0.6931, 0.989], ["Se", 0.0566, 0.6943, 0.1267], ["W", 0.2218, 0.1915, 0.0591], ["Se", 0.8894, 0.8602, 0.9894], ["Se", 0.8895, 0.8582, 0.1267], ["W", 0.3903, 0.5261, 0.0578], ["Se", 0.055, 0.1928, 0.9907], ["Se", 0.056, 0.1934, 0.1285], ["W", 0.5556, 0.8585, 0.0586], ["Se", 0.2226, 0.5257, 0.9892], ["Se", 0.2256, 0.5269, 0.1272], ["W", 0.5579, 0.3595, 0.059], ["Se", 0.2245, 0.0268, 0.9896], ["Se", 0.2225, 0.0257, 0.1277], ["W", 0.7219, 0.6915, 0.058], ["Se", 0.3895, 0.3561, 0.9905], ["Se", 0.3899, 0.3596, 0.1275], ["W", 0.8891, 0.0264, 0.0592], ["Se", 0.5563, 0.693, 0.9888], ["Se", 0.556, 0.6916, 0.1275], ["W", 0.7239, 0.1938, 0.0595], ["Se", 0.39, 0.8601, 0.9895], ["Se", 0.3891, 0.8583, 0.1281], ["W", 0.8892, 0.527, 0.0583], ["Se", 0.5581, 0.1924, 0.9905], ["Se", 0.5568, 0.1932, 0.1286], ["W", 0.0571, 0.8601, 0.0579], ["Se", 0.7227, 0.5254, 0.9889], ["Se", 0.7231, 0.5268, 0.1277], ["W", 0.0567, 0.3605, 0.0592], ["Se", 0.7229, 0.0266, 0.9901], ["Se", 0.7216, 0.0253, 0.1278], ["Ga", 0.1893, 0.6881, 0.4718], ["Ti", 0.4567, 0.6813, 0.7675], ["O", 0.3713, 0.8408, 0.501], ["O", 0.4374, 0.0939, 0.7516], ["O", 0.5343, 0.8324, 0.6238], ["O", 0.0102, 0.0354, 0.4386], ["Ga", 0.4032, 0.1346, 0.4924], ["O", 0.5044, 0.3119, 0.5104], ["O", 0.4736, 0.7917, 0.4072], ["O", 0.3628, 0.6052, 0.6855], ["Ga", 0.0238, 0.3026, 0.5654], ["O", 0.231, 0.7983, 0.7318], ["O", 0.4683, 0.1723, 0.8649], ["O", 0.2924, 0.9894, 0.2596], ["Ti", 0.4354, 0.4156, 0.5513], ["O", 0.2583, 0.3022, 0.3976], ["Ti", 0.1423, 0.5853, 0.7418], ["Ti", 0.9205, 0.6514, 0.4992], ["Ga", 0.5926, 0.4783, 0.8025], ["O", 0.0603, 0.6127, 0.6724], ["O", 0.789, 0.9046, 0.5744], ["O", 0.5103, 0.8577, 0.7406], ["Ga", 0.1222, 0.1423, 0.3653], ["Ti", 0.1701, 0.148, 0.6341], ["Ti", 0.7723, 0.7057, 0.7385], ["O", 0.4465, 0.9946, 0.6462], ["O", 0.2784, 0.078, 0.6693], ["Ga", 0.8996, 0.6534, 0.2945], ["O", 0.7953, 0.8399, 0.3676], ["Ga", 0.4408, 0.7112, 0.3359], ["O", 0.5011, 0.6953, 0.5365], ["O", 0.1647, 0.2516, 0.2959], ["O", 0.9468, 0.1064, 0.3492], ["O", 0.0461, 0.33, 0.4215], ["O", 0.0843, 0.487, 0.5684], ["O", 0.5509, 0.3159, 0.4002], ["Ga", 0.6973, 0.9896, 0.7507], ["O", 0.7618, 0.2788, 0.4195], ["O", 0.6109, 0.548, 0.5766], ["Ga", 0.9475, 0.4077, 0.4109], ["O", 0.667, 0.2925, 0.3115], ["O", 0.7566, 0.0614, 0.6791], ["O", 0.8903, 0.2583, 0.2507], ["Ti", 0.4665, 0.6487, 0.4549], ["Ga", 0.6844, 0.733, 0.5394], ["O", 0.7815, 0.8819, 0.7566], ["O", 0.2696, 0.5835, 0.4614], ["O", 0.5638, 0.5984, 0.753], ["O", 0.9813, 0.4668, 0.3365], ["O", 0.8912, 0.1761, 0.5179], ["Ti", 0.4001, 0.2823, 0.8684], ["O", 0.0987, 0.7272, 0.529], ["O", 0.6784, 0.0928, 0.8022], ["O", 0.8752, 0.2742, 0.6156], ["Ti", 0.434, 0.1476, 0.6222], ["Ga", 0.2087, 0.3948, 0.4545], ["O", 0.5756, 0.7795, 0.2862], ["O", 0.7844, 0.7449, 0.6542], ["Ga", 0.6583, 0.3622, 0.4655], ["O", 0.6641, 0.3578, 0.7926], ["Ti", 0.7343, 0.1396, 0.4906], ["O", 0.5238, 0.4585, 0.8738], ["O", 0.2874, 0.73, 0.5981], ["O", 0.6634, 0.718, 0.4614], ["O", 0.4089, 0.3131, 0.7901], ["O", 0.8478, 0.768, 0.2613], ["O", 0.9591, 0.1481, 0.7445], ["Ti", 0.315, 0.1701, 0.7423], ["O", 0.2272, 0.0627, 0.4747], ["Ga", 0.0787, 0.7835, 0.6986], ["Ti", 0.9343, 0.8746, 0.6109], ["Ti", 0.3247, 0.4102, 0.333], ["Ti", 0.4023, 0.6617, 0.6109], ["Ti", 0.1456, 0.6037, 0.3028], ["O", 0.7691, 0.5434, 0.6992], ["O", 0.2118, 0.2094, 0.8799], ["Ga", 0.7517, 0.8456, 0.2941], ["Ga", 0.594, 0.1831, 0.3767], ["O", 0.9541, 0.7731, 0.44], ["O", 0.2803, 0.6009, 0.7864], ["Ti", 0.0825, 0.6286, 0.5968], ["Ga", 0.7714, 0.6904, 0.4109], ["O", 0.3382, 0.2393, 0.5897], ["O", 0.1602, 0.0624, 0.7724], ["O", 0.0021, 0.5581, 0.4549], ["Ga", 0.9799, 0.1849, 0.2804], ["O", 0.1677, 0.0039, 0.3576], ["O", 0.4501, 0.5669, 0.3829], ["O", 0.9717, 0.0086, 0.8404], ["O", 0.4452, 0.0159, 0.3577], ["Ga", 0.1213, 0.92, 0.4262], ["O", 0.5259, 0.7316, 0.8373], ["Ga", 0.4046, 0.9324, 0.7185], ["Ga", 0.1015, 0.1117, 0.5029], ["O", 0.3918, 0.0461, 0.5576], ["O", 0.4632, 0.4059, 0.301], ["Ga", 0.5767, 0.1727, 0.8065], ["Ga", 0.7058, 0.9804, 0.6123], ["O", 0.6255, 0.0273, 0.5538], ["Ga", 0.7528, 0.5773, 0.6255], ["O", 0.1093, 0.573, 0.2316], ["Ti", 0.9217, 0.2532, 0.6912], ["O", 0.2733, 0.2812, 0.6952], ["O", 0.8554, 0.0042, 0.2501], ["O", 0.0718, 0.0362, 0.5711], ["O", 0.8325, 0.3197, 0.7213], ["O", 0.8611, 0.7436, 0.5465], ["O", 0.2732, 0.5397, 0.3129], ["Ga", 0.4258, 0.9173, 0.4272], ["O", 0.8652, 0.5301, 0.5848], ["Ga", 0.8219, 0.4619, 0.7545], ["O", 0.5235, 0.0958, 0.4555], ["O", 0.7565, 0.5447, 0.4636], ["Ga", 0.8398, 0.3676, 0.2813], ["O", 0.6043, 0.289, 0.6276], ["O", 0.0106, 0.0064, 0.6702], ["O", 0.1587, 0.2882, 0.519], ["Ti", 0.4362, 0.9086, 0.5705], ["Ga", 0.7662, 0.3381, 0.5928], ["Ga", 0.2445, 0.4175, 0.6719], ["O", 0.4003, 0.4654, 0.4842], ["O", 0.3412, 0.4719, 0.6002], ["O", 0.0475, 0.8034, 0.6252], ["O", 0.776, 0.6156, 0.7984], ["Ga", 0.6086, 0.4146, 0.3348], ["O", 0.733, 0.2987, 0.5192], ["O", 0.8575, 0.517, 0.2464], ["Ti", 0.978, 0.0035, 0.7523], ["O", 0.0805, 0.7364, 0.3141], ["O", 0.9987, 0.5535, 0.7797], ["O", 0.2284, 0.8337, 0.4174], ["O", 0.7598, 0.5847, 0.3485], ["Ti", 0.2649, 0.9079, 0.3248], ["O", 0.7146, 0.0225, 0.4348], ["O", 0.965, 0.8154, 0.7406], ["O", 0.091, 0.2611, 0.6299], ["Ga", 0.8455, 0.9988, 0.407], ["O", 0.3121, 0.7723, 0.3157], ["O", 0.0991, 0.417, 0.7084], ["H", 0.0167, 0.5582, 0.224], ["H", 0.7988, 0.0173, 0.2236], ["H", 0.8836, 0.8057, 0.2251], ["H", 0.2845, 0.0661, 0.2483], ["H", 0.1837, 0.2748, 0.8875], ["H", 0.5527, 0.6785, 0.8598], ["H", 0.0604, 0.0772, 0.8561], ["H", 0.9014, 0.0199, 0.8572]]}, "definitions": "The barrier for holes is the channel's valence edge less the insulator's, and that for electrons is the insulator's conduction edge less the channel's. By our own rule, the glass's valence edge passes over one filled level for every 20 anions, which in oxides usually puts it 0.2 to 0.7 eV under the highest, and with nitrogen can put it further. Its conduction edge passes over up to as many empty levels that are spread over fewer than ten atoms.", "run_times": ["r²SCAN and HSE06 on the channel in our DFT code, 2 runs (3 to 12 atoms): 24 to 45 s each on 16 vCPUs (AMD EPYC, Intel Xeon).", "melt, quench and vibrations of the glass with PET-MAD, 6 runs (116 atoms): 2,229 to 3,043 s each on 4 vCPUs (AMD EPYC).", "r²SCAN relaxation of the glass in our DFT code, 6 runs (116 atoms): 221 to 448 s each on 16 vCPUs (AMD EPYC).", "levels of the glass in our DFT code, once with HSE06 and twice with dielectric-dependent PBE0, 6 runs (116 atoms): 527 to 951 s each on 16 vCPUs (AMD EPYC, Intel Xeon).", "melt and quench of the film with PET-MAD, 16 runs (147 atoms): 1,095 to 5,265 s each on 4 vCPUs (AMD EPYC, Intel Xeon).", "relaxation of the sheet on the film with PET-MAD and D3, 16 runs (183 atoms): 230 to 842 s each on 4 vCPUs (AMD EPYC, Intel Xeon).", "r²SCAN+rVV10 relaxation of the stack in our DFT code, 16 runs (183 atoms): 98 to 645 s each on 16 vCPUs (AMD EPYC, Intel Xeon)."]}